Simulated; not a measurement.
{"formula": "Li3GaGeO5", "space_group": "Pna2_1", "property": "electric field gradients and quadrupole couplings", "method": {"name": "r²SCAN", "program": "dft", "known_error": "In our tests on 74 crystals, 83 quadrupole couplings of various elements lay typically 10% from the measured ones, and within 25% four times in five, though small ones can be far off."}, "notes": ["The gradients are for atoms at rest. Vzz is the tensor's principal value of largest size. A coupling is the size of eQVzz/h, for the isotope's tabulated quadrupole moment Q (Stone, IAEA, INDC(NDS)-0833, 2021). A site's number counts its element's sites in the structure's order.", "The remaining notes are on the crystal's structure and ground state.", "The gap in r²SCAN is typically 20 to 30% too narrow, by our tests."], "caution": "Some of these results are doubtful; see the notes after them.", "structure": {"cell": {"a": 5.448, "b": 15.779, "c": 4.932}, "sites": [["Li", "4a", 0.161, 0.0045, 0], ["Li", "4a", 0.1705, 0.1969, 0.0028], ["Li", "4a", 0.1758, 0.5967, 0.0028], ["Ga", "4a", 0.1699, 0.7993, 0.0033], ["Ge", "4a", 0.1608, 0.4035, 0.9977], ["O", "4a", 0.1416, 0.6021, 0.3948], ["O", "4a", 0.1531, 0.2052, 0.4007], ["O", "4a", 0.1795, 0.9919, 0.3932], ["O", "4a", 0.1792, 0.3946, 0.3606], ["O", "4a", 0.183, 0.8089, 0.3808]], "relaxed_in": "r²SCAN", "starting_structure": "a calculated one from the Materials Project"}, "values": {"sites": {"Li1": {"Vzz_1e21_V_per_m2": 0.126, "asymmetry": 0.42, "isotope": "7Li", "quadrupole_coupling_size_MHz": 0.122, "highest_NQR_line_MHz": 0.063}, "Li2": {"Vzz_1e21_V_per_m2": -0.137, "asymmetry": 0.2, "isotope": "7Li", "quadrupole_coupling_size_MHz": 0.132, "highest_NQR_line_MHz": 0.067}, "Li3": {"Vzz_1e21_V_per_m2": 0.126, "asymmetry": 0.9, "isotope": "7Li", "quadrupole_coupling_size_MHz": 0.122, "highest_NQR_line_MHz": 0.068}, "Ga": {"Vzz_1e21_V_per_m2": -3.12, "asymmetry": 0.41, "Vzz_axis": "at 26° to its shortest bond (to O)", "isotope": "69Ga", "quadrupole_coupling_size_MHz": 12.9, "highest_NQR_line_MHz": 6.63}, "Ge": {"Vzz_1e21_V_per_m2": -9.67, "asymmetry": 0.82, "isotope": "73Ge", "quadrupole_coupling_size_MHz": 45.8, "highest_NQR_line_MHz": 7.21}, "O1": {"Vzz_1e21_V_per_m2": 9.52, "asymmetry": 0.07, "isotope": "17O", "quadrupole_coupling_size_MHz": 5.89, "highest_NQR_line_MHz": 1.77}, "O2": {"Vzz_1e21_V_per_m2": 7.19, "asymmetry": 0.86, "isotope": "17O", "quadrupole_coupling_size_MHz": 4.45, "highest_NQR_line_MHz": 1.2}, "O3": {"Vzz_1e21_V_per_m2": 9.84, "asymmetry": 0.05, "isotope": "17O", "quadrupole_coupling_size_MHz": 6.09, "highest_NQR_line_MHz": 1.83}, "O4": {"Vzz_1e21_V_per_m2": 8.4, "asymmetry": 0.76, "isotope": "17O", "quadrupole_coupling_size_MHz": 5.2, "highest_NQR_line_MHz": 1.43}, "O5": {"Vzz_1e21_V_per_m2": 7.56, "asymmetry": 0.95, "isotope": "17O", "quadrupole_coupling_size_MHz": 4.68, "highest_NQR_line_MHz": 1.25}}}, "ground_state": {"method": "r²SCAN", "program": "dft", "energy_above_hull_meV_per_atom": 0, "magnetic_order": "none"}, "notes_on_the_results": {"notes": ["By Löwdin's projections, Ga's p orbital along the axis of Vzz holds 0.44 electrons, and the two across it 0.43 each on average. These counts move charge from anions to cations, so they compare only between sites with like neighbours, and to about 0.03 electron. In our tests an imbalance of under 0.2 electron followed the gradient poorly.", "Where the asymmetry is near 1, Vzz's sign and axis say little."]}, "run_times": {"this_property": ["r²SCAN single point with electric field gradients (40 atoms, 100 k-points): 16 s on 16 vCPUs (AMD EPYC).", "r²SCAN single point (40 atoms, 100 k-points): 28 s on 16 vCPUs (AMD EPYC).", "Together these used 12 vCPU-minutes."]}}